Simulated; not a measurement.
{"formula": "CaBi2HfO6", "space_group": "R3", "property": "point defect", "of": {"defect": "N on O's site", "site": ["O", "9b", 0.0123, 0.4195, 0.78]}, "method": {"name": "DD-RSH-CAM supercell at one k-point, with the atoms held where r²SCAN left them after a search in PBEsol, and corrected for its size", "program": "VASP 6.6.1, with our DFT code for the band gap and the permittivities, and pydefect 0.10.1 for the correction", "known_error": "Four deep acceptors' levels were 0.4 to 1.2 eV deeper than measured."}, "notes": ["The remaining notes are on the crystal's structure and ground state.", "With spin–orbit coupling a gap in r²SCAN is usually too narrow, so it needn't be nearer the real one than the gap without."], "caution": "Some of these results are doubtful; see the notes after them.", "values": {"host_band_gap_eV": 4.96, "stable_charges": null, "transition_levels": [{"charges": "+3/+2", "above_valence_band_eV": 1.33, "below_conduction_band_eV": 3.63}, {"charges": "+2/-1", "above_valence_band_eV": null, "below_conduction_band_eV": null}]}, "structure": {"cell": {"a": 5.913, "c": 14.847}, "sites": [["Ca", "3a", 0, 0, 0], ["Bi", "3a", 0, 0, 0.2172], ["Bi", "3a", 0, 0, 0.7148], ["Hf", "3a", 0, 0, 0.5053], ["O", "9b", 0.0123, 0.4195, 0.78], ["O", "9b", 0.0284, 0.7519, 0.6079]], "relaxed_in": "r²SCAN", "starting_structure": "a calculated one from the Alexandria database"}, "ground_state": {"method": "r²SCAN", "program": "our DFT code", "energy_above_hull_meV_per_atom": 54, "magnetic_order": "none"}, "notes_on_the_results": {"notes": ["Charges from +3 to −1 were calculated, in a supercell of 60 atoms whose images lie 10.3 Å apart. There, at one mean-value k-point, away from Γ, VASP relaxed 17 defect structures with PBEsol, and then, with r²SCAN, the best at each charge that the defect held. A relaxation stops, often at its first step in the second functional, once it is predicted to gain under 4 meV more in the first or 8 meV in the second, and that gain is counted. One that runs out of steps may have up to 50 meV left. The size correction (after Kumagai and Oba) uses a static permittivity of 24 to 36 by axis. Of two sites it is on the one that is lowest at a charge of −1, by 0.12 eV in PBEsol. Its other charges were started only there, and on another site its levels may differ.", "VASP then ran DD-RSH-CAM on six of the defect's structures and on the perfect cell, with the atoms held. Those are the states that were stable in r²SCAN or might become so, and the hybrid hasn't tested any other charge. The valence-band top is the perfect cell's highest level, moved by r²SCAN's step from its k-point to the true top, and the gap of 5.0 eV is DD-RSH-CAM's by our DFT code. These values leave out spin–orbit coupling, which narrows the ground state's gap by 0.59 eV. DD-RSH-CAM's share of exact exchange falls from 100% at short range to 20% at long range, which is the inverse of the crystal's electronic permittivity, and is half way between at 0.4 Å. Where a band edge is made of d levels whose shell isn't full, DD-RSH-CAM's gap can be far too wide: by 1 to 3 eV in the monoxides from MnO to NiO (Liu et al., 2020, J. Phys.: Condens. Matter 32, 015502). In our tests it is 0.7 eV too wide in TiO₂, whose shell is empty, and in LiCoO₂, whose cobalt has no moment, it is 6.5 eV where HSE06 gives 4.2.", "The study in r²SCAN has these doubts. The closed shell at a charge of +1 came out unstable beside a stable open one, from whose structure it wasn't started. So a lower form or spin of it may have been missed, and its energy and levels aren't settled. The hybrid ran only on its structures, so a level beside a charge of +1 isn't settled here either.", "As the Fermi level rises through the gap, the defect's charge seems to go from +3 to +2, then −1. (+3/+2) lies 1.33 eV above the valence-band top and 3.63 eV below the conduction-band bottom. (+2/−1) isn't settled, and came out 1.88 eV above the valence-band top and 3.08 eV below the conduction-band bottom. It takes more than one electron at once (negative U), and there the charge +1 lies 1.01 eV higher and 0 lies 0.28 eV higher.", "Counting from the valence-band top, the study from r²SCAN's energies, in HSE06's gap of 4.3 eV, has (+3/+2) at 0.73 eV; (+2/−1) at 1.16 eV. That puts (+3/+2) 3.55 eV and (+2/−1) 3.12 eV below HSE06's conduction-band bottom. Not all of that study's levels are settled.", "At a charge of −1, it has 1 Hf at 2.09 Å, 2 Bi at 2.24 to 2.29 Å and 1 Ca at 2.48 Å, where O had 1 Hf at 2.04 Å, 1 Bi at 2.31 Å and 1 Ca at 2.41 Å. At a charge of +2, with one unpaired electron and 90% of the atoms' spin on one N and one O, it has 1 O at 1.37 Å, 1 Hf at 2.14 Å and 1 Bi at 2.32 Å, where O had 1 Hf at 2.04 Å, 1 Bi at 2.31 Å and 1 Ca at 2.41 Å (of which 1 Ca is now 2.98 Å away), and lies 1.0 Å off the site. At a charge of +3, with two unpaired electrons and 83% of the atoms' spin on one N and one O, it has 1 O at 1.28 Å and 1 Bi at 2.42 Å, where O had 1 Hf at 2.04 Å, 1 Bi at 2.31 Å and 1 Ca at 2.41 Å (of which 1 Ca is now 3.14 Å away and 1 Hf is now 2.25 Å away), and lies 1.3 Å off the site, and one O atom has moved 0.7 Å off its site.", "At a charge of +3, DD-RSH-CAM leaves a force of 1.7 eV/Å, net of any in the perfect cell, on an atom, so that state might gain up to some tenths of an eV by relaxing.", "No charge more positive than +3 was calculated, though it may reach one, so a level may be missing. Each charge's spin was chosen at a k-point that splits degenerate levels, and in PBEsol unless another came close there, so a higher one may be the true one. Only the nearest neighbours are listed, so longer bonds may be left out.", "In the study in r²SCAN, the last hole at a charge of +3 is bound hardly more deeply, if at all, than one that traps itself in the perfect crystal, which gains 0.72 eV with its self-interaction avoided. So it may belong or pass to the host, and that charge may not be stable.", "The remaining notes are on the crystal's structure and ground state.", "Without spin–orbit coupling, a wide gap in r²SCAN of an oxide of Bi is typically within about 10% of the measured edge of absorption."]}, "run_times": {"this_property": ["Our DFT code, r²SCAN DFPT permittivity and Born charges with their ground state (10 atoms, 4×4×4 k-mesh, further k-points of its own for the field's response): 11 s on 16 vCPUs (AMD EPYC).", "Our DFT code, RPA@r²SCAN dielectric matrix at one q-point with its ground state (10 atoms, 4 k-points, 1,345 empty bands, 150 eV screening cutoff): 13 s on 16 vCPUs (AMD EPYC).", "Our DFT code, DD-RSH-CAM single point (10 atoms, 50 k-points): 33 s on 16 vCPUs (AMD EPYC).", "Our DFT code, DD-RSH-CAM's screened stand-in single point with band energies (10 atoms, 50 k-points, bands at 2 k-points): 48 s on 16 vCPUs (AMD EPYC).", "Our DFT code, r²SCAN single point (10 atoms, 4×4×4 k-mesh): 7 s on 4 vCPUs (AMD EPYC).", "Our DFT code, HSE06 single point with band energies (10 atoms, 50 k-points, bands at 2 k-points): 36 s on 16 vCPUs (AMD EPYC).", "Our DFT code, r²SCAN single point with band energies (10 atoms, 5×5×5 k-mesh, bands at 4 k-points): 10 s on 4 vCPUs (AMD EPYC).", "Our DFT code, r²SCAN DFPT Γ-point phonons, permittivity and Born charges with their ground state (10 atoms, 4×4×4 k-mesh, further k-points of its own for the field's response): 26 s on 16 vCPUs (AMD EPYC).", "pydefect, finite-size charge corrections, 31 runs: 2 to 3 s each on 4 vCPUs (AMD EPYC), summing to 79 s.", "Its runs, timed or not, include those on the perfect crystal, and the semilocal search for the defect's structures."]}}